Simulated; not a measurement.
{"formula": "Sr(NO3)2", "space_group": "Pa-3", "property": "point defect", "of": {"defect": "Ba on Sr's site"}, "method": {"name": "DD-RSH-CAM supercell at one k-point, with the atoms held where r²SCAN left them after a search in PBEsol, and corrected for its size", "program": "VASP 6.6.1, with our DFT code for the band gap and the permittivities, and pydefect 0.10.1 for the correction"}, "notes": ["VASP then ran DD-RSH-CAM on four of the defect's structures and on the perfect cell, with the atoms held. Those are the states that were stable in r²SCAN or might become so, and the hybrid hasn't tested any other charge. The valence-band top is the perfect cell's highest level, moved by r²SCAN's step from its k-point to the true top, and the gap of 9.3 eV is DD-RSH-CAM's by our DFT code. DD-RSH-CAM's share of exact exchange falls from 100% at short range to 40% at long range, which is the inverse of the crystal's electronic permittivity, and is half way between at 0.3 Å.", "An electron that might trap itself beside it wasn't sought. Only the nearest neighbours are listed, so longer bonds may be left out.", "The remaining notes are on the crystal's structure and ground state.", "The gap in r²SCAN is typically 20 to 30% too narrow, by our tests."], "caution": "Some of these results are doubtful; see the notes after them.", "structure": {"cell": {"a": 7.767}, "sites": [["Sr", "4a", 0, 0, 0], ["N", "8c", 0.3412, 0.3412, 0.3412], ["O", "24d", 0.0273, 0.7296, 0.7806]], "relaxed_in": "r²SCAN", "starting_structure": "a measured one from the Crystallography Open Database"}, "values": {"host_band_gap_eV": 9.26, "stable_charges": null, "transition_levels": [{"charges": "+1/0", "above_valence_band_eV": null, "below_conduction_band_eV": null}, {"charges": "0/-1", "above_valence_band_eV": 8.71, "below_conduction_band_eV": 0.56}]}, "ground_state": {"method": "r²SCAN", "program": "our DFT code", "energy_above_hull_meV_per_atom": 0, "magnetic_order": "none"}, "notes_on_the_results": {"notes": ["Charges from +2 to −2 were calculated, in a supercell of 72 atoms whose images lie 11.0 Å apart. There, at one mean-value k-point, away from Γ, VASP relaxed 15 defect structures with PBEsol, and then, with r²SCAN, the best at each charge that the defect held. A relaxation stops, often at its first step in the second functional, once it is predicted to gain under 4 meV more in the first or 8 meV in the second, and that gain is counted. One that runs out of steps may have up to 50 meV left. The size correction (after Kumagai and Oba) uses a static permittivity of 5.6.", "The study in r²SCAN has these doubts. A hole traps itself beside it by 0.71 eV, and in the perfect crystal by 1.00 eV, so the defect hardly binds it, and the energy and levels at a charge of +1 aren't counted. The hybrid ran only on its structures, so a level beside a charge of +1 isn't settled here either.", "As the Fermi level rises through the gap, the defect's charge seems to go from +1 to 0, then −1. (+1/0) isn't settled, and came out 1.25 eV above the valence-band top and 8.02 eV below the conduction-band bottom. (0/−1) lies 8.71 eV above the valence-band top and 0.56 eV below the conduction-band bottom.", "Counting from the valence-band top, the study from r²SCAN's energies, in HSE06's gap of 5.9 eV, has (+1/0) at 0.71 eV. That puts (+1/0) 5.17 eV below HSE06's conduction-band bottom. That study's energy at a charge of +1 isn't plain r²SCAN's, whose self-interaction tends to spread a carrier. The trapped hole's energy is taken from its orbital, as calculated in the same structure without that carrier. Not all of that study's levels are settled.", "At a charge of 0, it has 12 O at 2.83 to 2.90 Å and 6 N at 3.27 Å, where Sr had 12 O at 2.71 to 2.82 Å and 6 N at 3.17 Å. At a charge of −1, with one unpaired electron and 64% of the atoms' spin on one N, it has 12 O at 2.83 to 2.90 Å and 6 N at 3.28 Å, where Sr had 12 O at 2.71 to 2.82 Å and 6 N at 3.17 Å. At a charge of +1, with one unpaired electron and 72% of the atoms' spin on one O, it has 12 O at 2.71 to 3.09 Å and 5 N at 3.13 to 3.27 Å, where Sr had 12 O at 2.71 to 2.82 Å and 6 N at 3.17 Å (of which 1 N is now 3.41 Å away).", "At a charge of +1, DD-RSH-CAM leaves a force of 6.3 eV/Å, net of any in the perfect cell, on an atom, so that state might gain up to some tenths of an eV by relaxing. With self-interaction taken out, the study in r²SCAN traps a hole 0.71 eV from the valence-band top, at a charge of +1. Methods can differ by half an eV or more on such a carrier, even on one structure.", "In the study in r²SCAN, the last electron at a charge of −1 is bound hardly more deeply, if at all, than one that traps itself in the perfect crystal, which gains 1.58 eV with its self-interaction avoided. So it may belong or pass to the host, and that charge may not be stable. In our tests on nine oxides of Zn, Cd or main-group metals, DD-RSH-CAM's gap was always wider than the measured one, by 0.7 eV on average. So this gap may be too wide, and levels may lie nearer one edge or both than is given."], "on_the_method": {"known_error": "This sort of defect wasn't checked systematically, but donors' levels deeper than 0.1 eV were 0.4 eV from measured ones on average, and anion vacancies' 0.2 eV."}}, "run_times": {"this_property": ["Our DFT code, r²SCAN DFPT permittivity and Born charges with their ground state (36 atoms, 3×3×3 k-mesh, further k-points of its own for the field's response): 16 s on 16 vCPUs (AMD EPYC).", "Our DFT code, RPA@r²SCAN dielectric matrix at one q-point with its ground state (36 atoms, 1 k-point, 1,955 empty bands, 150 eV screening cutoff): 55 s on 16 vCPUs (AMD EPYC).", "Our DFT code, DD-RSH-CAM single point (36 atoms, 3×3×3 k-mesh): 94 s on 16 vCPUs (AMD EPYC).", "Our DFT code, DD-RSH-CAM's screened stand-in single point with band energies (36 atoms, 3×3×3 k-mesh, bands at 1 k-point): 61 s on 16 vCPUs (AMD EPYC 9R45).", "Our DFT code, r²SCAN single point (36 atoms, 3×3×3 k-mesh): 7 s on 4 vCPUs (Intel Xeon 6975P-C).", "Our DFT code, HSE06 single point (36 atoms, 3×3×3 k-mesh): 44 s on 16 vCPUs (AMD EPYC).", "Our DFT code, HSE06 single point with band energies (36 atoms, 3×3×3 k-mesh, bands at 1 k-point): 76 s on 16 vCPUs (AMD EPYC).", "Our DFT code, r²SCAN single point with band energies (36 atoms, 54 k-points, bands at 4 k-points): 16 s on 4 vCPUs (AMD EPYC).", "Our DFT code, r²SCAN DFPT Γ-point phonons, permittivity and Born charges with their ground state (36 atoms, 3×3×3 k-mesh, further k-points of its own for the field's response): 47 s on 16 vCPUs (AMD EPYC).", "pydefect, finite-size charge corrections, 21 runs: 1 to 4 s each on 4 vCPUs, summing to 52 s.", "Its runs, timed or not, include those on the perfect crystal, and the semilocal search for the defect's structures."]}}